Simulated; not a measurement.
{"formula": "CH4N6", "space_group": "P2_1/c", "property": "spin–orbit splittings at the band edges", "method": {"name": "r²SCAN with spin–orbit coupling", "program": "dft", "known_error": "In our tests on 11 semiconductors with no atom heavier than tellurium, r²SCAN's split-off energies were typically 5% under the measured ones (in Carrier and Wei, arXiv:cond-mat/0403409), while its gaps are usually too narrow, and its spin splittings have had only one test against measurement (Sakano et al., arXiv:1205.3005)."}, "notes": ["The bands, and so the gap, were made self-consistent with spin–orbit coupling, with no atom moved.", "The crystal has an inversion, which with time reversal keeps every level twofold, so no band's spins are split.", "Coordinates of k are in the reciprocal axes of the conventional cell.", "The remaining notes are on the crystal's structure and ground state.", "In a crystal of molecules, the gap in r²SCAN+rVV10 was typically 35 to 45% narrower than by G₀W₀ in our tests."], "values": {"r²SCAN_gap_without_the_coupling_eV": 4.28, "r²SCAN_gap_with_the_coupling_eV": 4.28, "valence_top_at": "near k = (0.44, 0.44, −0.61)", "conduction_bottom_at": "near k = (0.29, 0, −0.33)", "valence_spin_splitting_meV": 0, "valence_spin_splitting_coefficient_α_eV_Å": 0, "conduction_spin_splitting_meV": 0, "conduction_spin_splitting_coefficient_α_eV_Å": 0}, "structure": {"cell": {"a": 6.437, "b": 6.007, "c": 10.6, "beta": 106.33}, "sites": [["C", "4e", 0.2042, 0.1457, 0.4344], ["H", "4e", 0.077, 0.5661, 0.7828], ["H", "4e", 0.2, 0.6933, 0.933], ["H", "4e", 0.2852, 0.0446, 0.7318], ["H", "4e", 0.5185, 0.02, 0.6971], ["N", "4e", 0.1617, 0.1534, 0.8793], ["N", "4e", 0.1786, 0.5531, 0.8757], ["N", "4e", 0.2248, 0.0049, 0.9795], ["N", "4e", 0.2915, 0.1767, 0.5646], ["N", "4e", 0.3029, 0.1009, 0.0902], ["N", "4e", 0.3547, 0.0115, 0.658]], "relaxed_in": "r²SCAN+rVV10", "starting_structure": "a measured one from the Crystallography Open Database"}, "ground_state": {"method": "r²SCAN+rVV10", "program": "dft", "energy_above_hull_meV_per_atom": 275, "magnetic_order": "none"}, "notes_on_the_results": {"notes": ["Without the coupling, neither edge is a threefold level that lies clear of the other bands, so no split-off energy is given.", "The remaining notes are on the crystal's structure and ground state.", "Its volume ends 7% smaller than in the measured structure from which it began. The calculation leaves out thermal and zero-point expansion."]}, "run_times": {"this_property": ["r²SCAN single point (44 atoms, 24 k-points): 8 s on 4 vCPUs (AMD EPYC).", "r²SCAN single point (44 atoms, 90 k-points): 8 s on 16 vCPUs (AMD EPYC).", "r²SCAN single point with band energies, 2 runs (44 atoms, 24 k-points): 9 s (bands at 40 k-points) and 10 s (bands at 73 k-points) on 16 vCPUs (AMD EPYC).", "r²SCAN+SOC single point with band energies (44 atoms, 24 k-points, with a search for the band edges over many further k-points): 25 s on 16 vCPUs (AMD EPYC).", "Together these used 14 vCPU-minutes."]}}